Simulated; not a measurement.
{"formula": "Pa6NCl15", "space_group": "Im-3m", "property": "magnetic ground state among collinear orders", "method": {"name": "r²SCAN+rVV10", "program": "dft", "known_error": "On compounds of Ce, Yb and the actinides in our tests, it told rightly whether a magnet has a net moment or is an antiferromagnet in 29 of 41, and gave moments to 30 of 43 that have no magnetic order. Its competing phases and elements may have used any of our builds. Put on one zero, their energies agreed within 0.13 meV per atom in nine of ten, but about one magnetic run in fifty ended in another state."}, "notes": ["The moments are spins alone, and a site's is that within a sphere whose radius is about 0.4 of its atom's shortest bond.", "The values with spin–orbit coupling rest on a further run, with no atom moved and the spins started along c. All the others leave it out.", "Few compounds of Pa have been made, so a missing competing phase is likelier than usual.", "A partly filled 5f shell has several states in r²SCAN, and a calculation can end in one that is up to 0.1 eV per atom above the lowest, with another gap and another ranking of the magnetic orders.", "The moments on protactinium are the spins alone, without the orbital moment, which opposes the spin and is usually as large or larger. The real moments on protactinium, and their order, may be quite different, or they may vanish.", "r²SCAN puts the filled 5f levels of protactinium too high and the empty ones too low, so the real gap may be much wider than r²SCAN's, as it was by 1.5 to 2 eV in our tests of three dioxides.", "With spin–orbit coupling a gap in r²SCAN+rVV10 is usually too narrow, so it needn't be nearer the real one than the gap without."], "caution": "Some of these results are doubtful; see the notes after them.", "structure": {"cell": {"a": 10.496}, "sites": [["Pa", "12e", 0.2336, 0, 0], ["N", "2a", 0, 0, 0], ["Cl", "6b", 0, 0.5, 0.5], ["Cl", "24h", 0, 0.2567, 0.2567]], "relaxed_in": "r²SCAN+rVV10", "starting_structure": "a calculated one from the Alexandria database"}, "values": {"magnetic_order": "ferromagnetic", "kind_of_order_is_decided_in_this_method": false, "net_moment_μB_per_formula_unit": 4.0, "magnetisation_T": 0.081, "site_moments_μB": {"Pa": 0.54}, "with_spin_orbit": {"sizes_of_spin_moments_μB": {"Pa": 0.5}, "net_spin_moment_μB_per_formula_unit": 3.76}, "without_it_on_the_same_k_points": {"sizes_of_spin_moments_μB": {"Pa": 0.54}, "net_spin_moment_μB_per_formula_unit": 4.0}}, "ground_state": {"method": "r²SCAN+rVV10", "program": "dft", "energy_above_hull_meV_per_atom": 106}, "notes_on_the_results": {"notes": ["By their coarse meshes of k-points, the list's energies can be several meV off.", "The magnetic order is undecided, since the lowest states are too close to rank with confidence. One of them has opposed spins and no net moment, and the values are for another. The pairs that N or Cl bridges at over 140° are Pa–N–Pa at 4.90 Å (180°); and Pa–Cl–Pa at 5.59 Å (180°).", "This is the lowest state found from 21 collinear starts. The list's distances and energies, per Pa, are from rougher runs with fewer k-points, on the structure relaxed from parallel spins. The differences below zero are too small for those runs to tell, and the lowest had no final run. In the rougher runs, an opposed order at −0.4 meV per Pa has a gap in r²SCAN+rVV10 that is 0.12 eV wider than parallel spins'. The list leaves out further states, from +47 up. In the list, the state at +43 is a metal."]}}